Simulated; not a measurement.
{"formula": "TaRh2Cu", "space_group": "Fm-3m", "property": "plasma frequency and Fermi velocity", "method": {"name": "r²SCAN", "program": "The DFT code and BoltzTraP2 26.3.1", "known_error": "In our tests on 28 metals, its plasma frequencies missed the measured ones by 13% in the median and were mostly too high, most of all in the magnets Fe and FeSn, at 1.7 and 2.6 times the measured."}, "notes": ["BoltzTraP2 interpolated the bands from 288 irreducible k-points. The sums over the Fermi surface are at 300 K, without spin–orbit coupling. The plasma frequency is Drude's, unscreened. All electrons are taken to have one mean free path λ, which isn't calculated. Correlations that make electrons heavier are left out."], "structure": {"cell": {"a": 6.095}, "sites": [["Ta", "4a", 0, 0, 0], ["Rh", "8c", 0.25, 0.25, 0.25], ["Cu", "4b", 0.5, 0.5, 0.5]], "relaxed_in": "r²SCAN", "starting_structure": "a calculated one from the Alexandria database"}, "values": {"plasma_frequency_eV": 3.47, "rms_fermi_velocity_1e5_m_per_s": 5.21, "resistivity_times_mean_free_path_1e-16_ohm_m2": 23.4}, "ground_state": {"method": "r²SCAN", "program": "dft", "energy_above_hull_meV_per_atom": 0, "magnetic_order": "none"}, "notes_on_the_results": {"notes": ["On their own k-mesh, these sums have 0.24 states per eV and atom at the Fermi level.", "The remaining notes are on the crystal's structure and ground state.", "The crystal's relaxation began in space group I4/mmm with 4 atoms in the primitive cell, and ended within 0.03 Å of the higher symmetry of space group Fm-3m."]}, "run_times": {"this_property": ["r²SCAN single point with band energies, 3 runs (4 atoms, 9×9×9 k-mesh): from 9 s (bands at 126 k-points) to 17 s (bands at 320 k-points) on 4 vCPUs (Intel Xeon), summing to 41 s.", "BoltzTraP2, band interpolation and Boltzmann transport, 2 runs (4 atoms, 2 bands): 6 s (126 irreducible k-points) and 6 s (288 irreducible k-points) on 4 vCPUs (AMD EPYC).", "Together these used 3.5 vCPU-minutes."]}}